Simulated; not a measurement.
{"formula": "AgI3O8", "space_group": "Pnc2", "property": "point defect", "of": {"defect": "O vacancy", "site": ["O", "4c", 0.079, 0.2454, 0.4124]}, "method": {"name": "HSE06 supercell at one k-point, with the atoms held where r²SCAN left them after a search in PBEsol, and corrected for its size", "program": "VASP 6.6.1, with our DFT code for the band gap and the permittivities, and pydefect 0.10.1 for the correction", "known_error": "Seven anion vacancies' levels were 0.5 eV from measured ones on average."}, "notes": ["Charges from +2 to 0 were calculated, in a supercell of 96 atoms whose images lie 11.6 Å apart. There, at one mean-value k-point, away from Γ, VASP relaxed seven defect structures with PBEsol, and then, with r²SCAN, the best at each charge that the defect held. A relaxation stops, often at its first step in the second functional, once it is predicted to gain under 4 meV more in the first or 8 meV in the second, and that gain is counted. One that runs out of steps may have up to 50 meV left. The size correction (after Kumagai and Oba) uses a static permittivity of 8 to 22 by axis. Of three sites it is on the one that is lowest at a charge of +2, by 0.48 and 0.66 eV in PBEsol. Its other charges were started only there, and on another site its levels may differ. Of the eight sites that O has, only three were calculated.", "The remaining notes are on the crystal's structure and ground state.", "r²SCAN puts Cu's and Ag's filled d levels too high, so such a compound's gap is typically 0.8 to 1.5 eV too narrow, and can close.", "With spin–orbit coupling a gap in r²SCAN is usually too narrow, so it needn't be nearer the real one than the gap without."], "caution": "Some of these results are doubtful; see the notes after them.", "values": {"host_band_gap_eV": 3.73, "stable_charges": [2, 0], "further_charges_may_be_stable": true, "transition_levels": [{"charges": "+2/0", "above_valence_band_eV": 1.16, "below_conduction_band_eV": 2.57}]}, "structure": {"cell": {"a": 8.19, "b": 8.168, "c": 11.74}, "sites": [["Ag", "2a", 0, 0, 0], ["Ag", "2b", 0.5, 0, 0.028], ["I", "2a", 0, 0, 0.5731], ["I", "2b", 0.5, 0, 0.4507], ["I", "4c", 0.2542, 0.2192, 0.8221], ["I", "4c", 0.2717, 0.7445, 0.705], ["O", "4c", 0.0526, 0.1655, 0.67], ["O", "4c", 0.079, 0.2454, 0.4124], ["O", "4c", 0.2348, 0.5689, 0.6152], ["O", "4c", 0.2336, 0.5903, 0.0877], ["O", "4c", 0.2755, 0.0031, 0.8461], ["O", "4c", 0.3331, 0.5445, 0.8531], ["O", "4c", 0.4188, 0.2387, 0.4379], ["O", "4c", 0.4876, 0.7382, 0.1822]], "relaxed_in": "r²SCAN", "starting_structure": "a measured one from the Crystallography Open Database"}, "ground_state": {"method": "r²SCAN", "program": "our DFT code", "energy_above_hull_meV_per_atom": 0, "magnetic_order": "none"}, "notes_on_the_results": {"notes": ["VASP then ran HSE06 on three of the defect's structures and on the perfect cell, with the atoms held. Those are the states that were stable in r²SCAN or might become so, and the hybrid hasn't tested any other charge. The valence-band top is the perfect cell's highest level, moved by r²SCAN's step from its k-point to the true top, and the gap of 3.7 eV is HSE06's by our DFT code. These values leave out spin–orbit coupling, which narrows the ground state's gap by 0.22 eV.", "As the Fermi level rises through the gap, the defect's charge goes from +2 to 0. (+2/0) lies 1.16 eV above the valence-band top and 2.57 eV below the conduction-band bottom. It takes more than one electron at once (negative U), and there the charge +1 lies 0.32 eV higher. No negative state was found to be stable in the gap.", "Counting from the valence-band top, the study from r²SCAN's energies, in the same gap, has (+2/0) at 1.21 eV.", "At a charge of +2, its nearest I (at first 1.81 Å away) moves about 0.65 Å outwards. At a charge of 0, its nearest I (at first 1.81 Å away) moves about 0.05 Å inwards.", "At a charge of +2, HSE06 leaves a force of 0.9 eV/Å, net of any in the perfect cell, on an atom, so that state might gain up to some tenths of an eV by relaxing.", "No run was made at a negative charge, since the search stops where PBEsol shows no level of the defect's own for more electrons, so such a state isn't ruled out.", "HSE06 often makes so wide a gap too narrow, by a few tenths of an eV or, in the widest, by over 2 eV, so levels may lie further from one edge or both than is given, and one just inside the true gap may be missed.", "The remaining notes are on the crystal's structure and ground state.", "The ground state's band edges weren't searched for again with spin–orbit coupling, so its gap with that may be too wide."]}, "run_times": {"this_property": ["Our DFT code, r²SCAN single point (48 atoms, 18 k-points): 40 s on 4 vCPUs (AMD EPYC).", "Our DFT code, HSE06 single point with band energies (48 atoms, 18 k-points, bands at 2 k-points): 9.1 min on 32 vCPUs (AMD EPYC).", "Our DFT code, r²SCAN single point with band energies (48 atoms, 24 k-points, bands at 4 k-points): 23 s on 16 vCPUs (AMD EPYC).", "Our DFT code, r²SCAN DFPT Γ-point phonons, permittivity and Born charges with their ground state (48 atoms, 24 k-points, further k-points of its own for the field's response): 8.5 min on 16 vCPUs (AMD EPYC).", "pydefect, finite-size charge corrections, 10 runs: 2 s each on 4 vCPUs, summing to 20 s.", "Its runs, timed or not, include those on the perfect crystal, and the semilocal search for the defect's structures."]}}